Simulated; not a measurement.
{"formula": "Ca2MgPd4Sb3", "space_group": "P-4m2", "property": "Mössbauer parameters", "of": {"nucleus": "121Sb"}, "method": {"name": "r²SCAN", "program": "dft", "known_error": "In our tests its isomer shifts missed 16 measured ones by 0.5 mm/s on average, and its quadrupole couplings missed 83 measured ones of various elements, three of them Sb's, by 10% in the median."}, "notes": ["The parameters are for atoms at rest. Velocities are for the γ ray of 37.13 keV. The coupling is eQVzz, for the ground level's tabulated quadrupole moment Q of −543 mb (Stone, IAEA, INDC(NDS)-0833, 2021). A site's number counts its element's sites in the structure's order.", "The isomer shift is against InSb, from the density at the nucleus by a straight line that is fitted to the measured shifts of 16 sites. In our tests that line put InSb itself at +0.47 mm/s, and not at zero. How well it ranks similar crystals hasn't been tested.", "Spin–orbit coupling is left out, which can move the gradients at and beside Sb. In our tests it moved some heavy elements' by next to nothing, and Bi's in Bi₂Se₃ by over half."], "caution": "Some of these results are doubtful; see the notes after them.", "structure": {"cell": {"a": 4.429, "c": 11.118}, "sites": [["Ca", "2g", 0, 0.5, 0.2634], ["Mg", "1a", 0, 0, 0], ["Pd", "1c", 0.5, 0.5, 0.5], ["Pd", "1d", 0, 0, 0.5], ["Pd", "2g", 0, 0.5, 0.8656], ["Sb", "1b", 0.5, 0.5, 0], ["Sb", "2g", 0, 0.5, 0.6342]], "relaxed_in": "r²SCAN", "starting_structure": "a calculated one from the Alexandria database"}, "values": {"sites": {"Sb1": {"isomer_shift_mm_per_s": 1.73, "quadrupole_coupling_mm_per_s": -1.31, "Vzz_1e21_V_per_m2": 2.99, "asymmetry": 0, "Vzz_axis": "along c"}, "Sb2": {"isomer_shift_mm_per_s": 1.64, "quadrupole_coupling_mm_per_s": -0.2}}, "mean_isomer_shift_mm_per_s": 1.67}, "ground_state": {"method": "r²SCAN", "program": "dft", "energy_above_hull_meV_per_atom": 46, "magnetic_order": "none"}, "notes_on_the_results": {"notes": ["At Sb2, a coarser mesh of k-points changes the quadrupole coupling by 0.08 mm/s.", "So its gradient, in 10²¹ V/m², isn't given as a value: Vzz = +0.45 at right angles to c and η = 0.35.", "By Löwdin's projections, Sb1's valence shell holds 1.63 s and 4.01 p electrons, of which the p orbital along the axis of Vzz holds 1.28 electrons, and the two across it 1.37 each on average; Sb2's valence shell holds 1.55 s and 3.71 p electrons, of which the p orbital along the axis of Vzz holds 1.26 electrons, and the two across it 1.22 each on average. These counts move charge from anions to cations, so they compare only between sites with like neighbours, and to about 0.03 electron. In our tests an imbalance of under 0.2 electron followed the gradient poorly. In a few test crystals an s electron was worth about −19 mm/s of shift, and a p electron +1."]}, "run_times": {"this_property": ["r²SCAN single point with electric field gradients (10 atoms, 1,690 k-points): 44 s on 16 vCPUs (Intel Xeon).", "r²SCAN single point with electric field gradients (10 atoms, 784 k-points): 34 s on 4 vCPUs (AMD EPYC).", "r²SCAN single point (10 atoms, 384 k-points): 29 s on 4 vCPUs (AMD EPYC).", "Together these used 16 vCPU-minutes."]}}